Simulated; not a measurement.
{"formula": "C12H14N2O3S", "space_group": "P-1", "property": "electric field gradients and quadrupole couplings", "method": {"name": "r²SCAN+rVV10", "program": "dft", "known_error": "In our tests on 74 crystals, 83 quadrupole couplings of various elements lay typically 10% from the measured ones, and within 25% four times in five, though small ones can be far off."}, "notes": ["The gradients are for atoms at rest. Vzz is the tensor's principal value of largest size. A coupling is the size of eQVzz/h, for the isotope's tabulated quadrupole moment Q (Stone, IAEA, INDC(NDS)-0833, 2021). A site's number counts its element's sites in the structure's order.", "Our tests had no ²H, and no ¹⁴N in a molecule. Where water or a CH₃, NH₃ or NH₄ group turns, a measured coupling is an average, and can be far smaller.", "The remaining notes are on the crystal's structure and ground state.", "In a crystal of molecules, the gap in r²SCAN+rVV10 was typically 35 to 45% narrower than by G₀W₀ in our tests."], "caution": "Some of these results are doubtful; see the notes after them.", "structure": {"cell": {"a": 8.128, "b": 8.399, "c": 8.774, "alpha": 81.65, "beta": 84.99, "gamma": 81.73}, "sites": [["C", "2i", 0.0142, 0.1886, 0.0675], ["C", "2i", 0.0373, 0.7954, 0.448], ["C", "2i", 0.1379, 0.2927, 0.1024], ["C", "2i", 0.1885, 0.8527, 0.4892], ["C", "2i", 0.2074, 0.6959, 0.4187], ["C", "2i", 0.2429, 0.4643, 0.6529], ["C", "2i", 0.2581, 0.5324, 0.4998], ["C", "2i", 0.2733, 0.6899, 0.257], ["C", "2i", 0.3098, 0.3024, 0.6922], ["C", "2i", 0.3404, 0.4394, 0.3891], ["C", "2i", 0.3882, 0.2106, 0.5799], ["C", "2i", 0.405, 0.2778, 0.4253], ["H", "2i", 0.0221, 0.1443, 0.6545], ["H", "2i", 0.0111, 0.0801, 0.1521], ["H", "2i", 0.0441, 0.2615, 0.4627], ["H", "2i", 0.0404, 0.1523, 0.9525], ["H", "2i", 0.1082, 0.3322, 0.2158], ["H", "2i", 0.1416, 0.4004, 0.0166], ["H", "2i", 0.1843, 0.5357, 0.7412], ["H", "2i", 0.2159, 0.8387, 0.6095], ["H", "2i", 0.2341, 0.9543, 0.4153], ["H", "2i", 0.2616, 0.2221, 0.1019], ["H", "2i", 0.3021, 0.2461, 0.8112], ["H", "2i", 0.4101, 0.5008, 0.1494], ["H", "2i", 0.4374, 0.0849, 0.6148], ["H", "2i", 0.4677, 0.2087, 0.3369], ["O", "2i", 0.1507, 0.7148, 0.9264], ["O", "2i", 0.2999, 0.9541, 0.8853], ["O", "2i", 0.4438, 0.6762, 0.9483], ["N", "2i", 0.2564, 0.8179, 0.1507], ["N", "2i", 0.3454, 0.5371, 0.2456], ["S", "2i", 0.3015, 0.7961, 0.9732]], "relaxed_in": "r²SCAN+rVV10", "starting_structure": "a measured one from the Crystallography Open Database"}, "values": {"sites": {"C1": {"Vzz_1e21_V_per_m2": 5.43, "asymmetry": 0.09}, "C2": {"Vzz_1e21_V_per_m2": 2.32, "asymmetry": 0.25}, "C3": {"Vzz_1e21_V_per_m2": 0.76, "asymmetry": 0.32}, "C4": {"Vzz_1e21_V_per_m2": 2.2, "asymmetry": 0.22}, "C5": {"Vzz_1e21_V_per_m2": 1.71, "asymmetry": 0.91}, "C6": {"Vzz_1e21_V_per_m2": 2.72, "asymmetry": 0.12}, "C7": {"Vzz_1e21_V_per_m2": 2.01, "asymmetry": 0.67}, "C8": {"Vzz_1e21_V_per_m2": 3.09, "asymmetry": 0.77}, "C9": {"Vzz_1e21_V_per_m2": 2.76, "asymmetry": 0.05}, "C10": {"Vzz_1e21_V_per_m2": -3.0, "asymmetry": 0.11}, "C11": {"Vzz_1e21_V_per_m2": 2.79, "asymmetry": 0.13}, "C12": {"Vzz_1e21_V_per_m2": 2.18, "asymmetry": 0.28}, "H1": {"Vzz_1e21_V_per_m2": 2.89, "asymmetry": 0.05, "isotope": "2H", "quadrupole_coupling_size_MHz": 0.2, "highest_NQR_line_MHz": 0.152}, "H2": {"Vzz_1e21_V_per_m2": 2.7, "asymmetry": 0.06, "isotope": "2H", "quadrupole_coupling_size_MHz": 0.187, "highest_NQR_line_MHz": 0.143}, "H3": {"Vzz_1e21_V_per_m2": 2.91, "asymmetry": 0.06, "isotope": "2H", "quadrupole_coupling_size_MHz": 0.201, "highest_NQR_line_MHz": 0.154}, "H4": {"Vzz_1e21_V_per_m2": 2.68, "asymmetry": 0.06, "isotope": "2H", "quadrupole_coupling_size_MHz": 0.185, "highest_NQR_line_MHz": 0.142}, "H5": {"Vzz_1e21_V_per_m2": 2.84, "asymmetry": 0.03, "isotope": "2H", "quadrupole_coupling_size_MHz": 0.196, "highest_NQR_line_MHz": 0.149}, "H6": {"Vzz_1e21_V_per_m2": 2.78, "asymmetry": 0.03, "isotope": "2H", "quadrupole_coupling_size_MHz": 0.192, "highest_NQR_line_MHz": 0.146}, "H7": {"Vzz_1e21_V_per_m2": 2.84, "asymmetry": 0.07, "isotope": "2H", "quadrupole_coupling_size_MHz": 0.196, "highest_NQR_line_MHz": 0.15}, "H8": {"Vzz_1e21_V_per_m2": 2.86, "asymmetry": 0.05, "isotope": "2H", "quadrupole_coupling_size_MHz": 0.198, "highest_NQR_line_MHz": 0.151}, "H9": {"Vzz_1e21_V_per_m2": 2.88, "asymmetry": 0.05, "isotope": "2H", "quadrupole_coupling_size_MHz": 0.199, "highest_NQR_line_MHz": 0.152}, "H10": {"Vzz_1e21_V_per_m2": 2.77, "asymmetry": 0.02, "isotope": "2H", "quadrupole_coupling_size_MHz": 0.191, "highest_NQR_line_MHz": 0.144}, "H11": {"Vzz_1e21_V_per_m2": 2.89, "asymmetry": 0.06, "isotope": "2H", "quadrupole_coupling_size_MHz": 0.2, "highest_NQR_line_MHz": 0.153}, "H12": {"Vzz_1e21_V_per_m2": 3.26, "asymmetry": 0.14, "isotope": "2H", "quadrupole_coupling_size_MHz": 0.225, "highest_NQR_line_MHz": 0.177}, "H13": {"Vzz_1e21_V_per_m2": 2.92, "asymmetry": 0.05, "isotope": "2H", "quadrupole_coupling_size_MHz": 0.202, "highest_NQR_line_MHz": 0.154}, "H14": {"Vzz_1e21_V_per_m2": 2.87, "asymmetry": 0.06, "isotope": "2H", "quadrupole_coupling_size_MHz": 0.198, "highest_NQR_line_MHz": 0.152}, "O1": {"Vzz_1e21_V_per_m2": 16.3, "asymmetry": 0.92, "isotope": "17O", "quadrupole_coupling_size_MHz": 10.1, "highest_NQR_line_MHz": 2.7}, "O2": {"Vzz_1e21_V_per_m2": 11.9, "asymmetry": 0.14, "isotope": "17O", "quadrupole_coupling_size_MHz": 7.38, "highest_NQR_line_MHz": 2.2}, "O3": {"Vzz_1e21_V_per_m2": 12.4, "asymmetry": 0.09, "isotope": "17O", "quadrupole_coupling_size_MHz": 7.66, "highest_NQR_line_MHz": 2.3}, "N1": {"Vzz_1e21_V_per_m2": 7.4, "asymmetry": 0.29, "Vzz_axis": "at 37° to its shortest bond (to C)", "isotope": "14N", "quadrupole_coupling_size_MHz": 3.66, "highest_NQR_line_MHz": 3.01}, "N2": {"Vzz_1e21_V_per_m2": -6.01, "asymmetry": 0.41, "Vzz_axis": "at 88° to the line to its nearest atom, an H", "isotope": "14N", "quadrupole_coupling_size_MHz": 2.97, "highest_NQR_line_MHz": 2.53}, "S": {"Vzz_1e21_V_per_m2": 5.97, "asymmetry": 0.61, "isotope": "33S", "quadrupole_coupling_size_MHz": 10.0, "highest_NQR_line_MHz": 5.31}}}, "ground_state": {"method": "r²SCAN+rVV10", "program": "dft", "energy_above_hull_meV_per_atom": 225, "magnetic_order": "none"}, "notes_on_the_results": {"notes": ["By Löwdin's projections, N1's p orbital along the axis of Vzz holds 1.14 electrons, and the two across it 1.52 each on average; N2's p orbital along the axis of Vzz holds 1.54 electrons, and the two across it 1.25 each on average. These counts move charge from anions to cations, so they compare only between sites with like neighbours, and to about 0.03 electron. In our tests such counts followed large changes of a gradient, but not always those of about 10%.", "Where the asymmetry is near 1, Vzz's sign and axis say little.", "The remaining notes are on the crystal's structure and ground state.", "Its volume ends 7% smaller than in the measured structure from which it began. The calculation leaves out thermal and zero-point expansion."]}, "run_times": {"this_property": ["r²SCAN+rVV10 single point with electric field gradients (64 atoms, 80 k-points): 32 s on 16 vCPUs (Intel Xeon).", "r²SCAN+rVV10 single point (64 atoms, 80 k-points): 47 s on 16 vCPUs (AMD EPYC).", "Together these used 21 vCPU-minutes."]}}